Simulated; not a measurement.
{"formula": "MgO", "space_group": "Fm-3m", "property": "relaxed structure and ground state", "method": {"name": "BLYP", "program": "dft", "in_general": "The crystal is relaxed with density functional theory in a plane-wave PAW code, using BLYP, a GGA functional, with spin. DFT starts from a learned potential's guess (PET-MAD or PET-OMat) where that lies near the starting structure, and from the starting structure too where the guess goes far. A few collinear magnetic orders are tried wherever a moment survives, and the relaxation keeps the starting symmetry unless such an order lowers it. All this is at 0 K, for perfectly ordered crystals, without zero-point energy, spin–orbit coupling, a Hubbard U or long-range dispersion forces."}, "values": {"volume_Å3_per_atom": 9.76, "density_g_per_cm3": 3.43, "formation_energy_eV_per_atom": -2.883, "band_gap_eV": 4.6, "least_direct_gap_eV": 4.6, "magnetic_order": "none"}, "structure": {"cell": {"a": 4.274}, "sites": [["Mg", "4a", 0, 0, 0], ["O", "4b", 0.5, 0.5, 0.5]], "relaxed_in": "BLYP", "starting_structure": "a measured one from the Crystallography Open Database", "before_relaxation": {"space_group": "Fm-3m", "cell": {"a": 4.212}, "sites": [["Mg", "4a", 0, 0, 0], ["O", "4b", 0.5, 0.5, 0.5]]}}, "measured": ["Measured at 298 K: a = 4.212 Å (Fiquet et al., Physics and Chemistry of Minerals, 1999; COD 9006768). The relaxed volume is 4.5% larger."], "notes_on_the_results": {"notes": ["Relaxed MgO: space group Fm-3m, 2 atoms in the primitive cell, 9.76 Å³ per atom, 3.43 g/cm³", "Neighbours: Mg has 6 O at 2.14 Å [MgO₆ octahedron]. O has 6 Mg at 2.14 Å. The shortest Mg–Mg distance is 3.02 Å.", "Formation energy: −2.883 eV per atom, from hcp Mg (space group P6_3/mmc) and O₂ molecules.", "Magnetism: no moments survive from a start with parallel spins.", "Band gap (BLYP): 4.60 eV, direct, at Γ."]}, "run_times": {"this_calculation": ["BLYP single point, 2 runs (2 atoms): 1 s (12×12×12 k-mesh) and 2 s (8×8×8 k-mesh, spin-polarised) on 4 vCPUs (Intel Xeon).", "BLYP relaxation (2 atoms, 8×8×8 k-mesh, 5 steps): 6 s on 4 vCPUs (Intel Xeon).", "BLYP single point with band energies, 2 runs (2 atoms, 432 k-points): 3 s (bands at 108 k-points) and 3 s (bands at 2 k-points) on 4 vCPUs (Intel Xeon).", "Together these used 60 vCPU-seconds."]}}